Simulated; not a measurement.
{"formula": "CsTl(SO4)2", "space_group": "R-3", "property": "effective masses", "method": {"name": "r²SCAN without spin–orbit coupling or phonons, as the bare bands' conductivity masses, averaged over each edge's carriers at 300 K", "program": "The DFT code and BoltzTraP2 26.3.1", "known_error": "We have no test on bands as narrow as its holes', whose masses depend strongly on the functional, and whose real carriers often hop as small polarons, while in our tests the electrons' masses of 12 semiconductors were 8% off HSE06's."}, "notes": ["A carrier's mass is the harmonic mean over directions.", "The distance to the next band is the least at one k-point, among the states within 0.1 eV of the edge.", "A density-of-states mass gives the effective density of states at 300 K, and can lie under the conductivity mass where a band isn't parabolic.", "Coordinates of k are in the reciprocal axes of the conventional cell.", "The remaining notes are on the crystal's structure and ground state.", "The gap in r²SCAN is typically 20 to 30% too narrow, by our tests."], "values": {"electron_mass_mₑ": 1.9, "electron_masses_by_direction_mₑ": {"in the ab plane": 1.6, "along c": 3.2}, "electron_density_of_states_mass_mₑ": 1.7, "effective_density_of_conduction_states_at_300_K_per_cm3": 5.4e+19, "conduction_bottom_at": "Γ", "distance_to_the_next_conduction_band_eV": 3.9, "hole_mass_mₑ": 5.9, "hole_masses_by_direction_mₑ": {"in the ab plane": 5.6, "along c": 6.5}, "hole_density_of_states_mass_mₑ": 10, "effective_density_of_valence_states_at_300_K_per_cm3": 8.4e+20, "valence_top_at": "zone-boundary point k = (0, 0, 1.5)", "distance_to_the_next_valence_band_eV": 0.0}, "structure": {"cell": {"a": 5.018, "c": 26.67}, "sites": [["Cs", "3a", 0, 0, 0], ["Tl", "3b", 0, 0, 0.5], ["S", "6c", 0, 0, 0.2355], ["O", "6c", 0, 0, 0.29], ["O", "18f", 0.0034, 0.282, 0.2166]], "relaxed_in": "r²SCAN", "starting_structure": "a calculated one from the Alexandria database"}, "ground_state": {"method": "r²SCAN", "program": "dft", "energy_above_hull_meV_per_atom": 0, "magnetic_order": "none"}, "notes_on_the_results": {"notes": ["Two bands meet at the valence top, to within 5 meV."]}, "run_times": {"this_property": ["r²SCAN single point with band energies (12 atoms, 49 k-points, bands at 46 k-points): 11 s on 4 vCPUs (Intel Xeon).", "r²SCAN single point with band energies, 4 runs (12 atoms, 49 k-points): from 9 s (bands at 320 k-points) to 20 s (bands at 288 k-points) on 16 vCPUs (Intel Xeon), summing to 57 s.", "BoltzTraP2, band interpolation and Boltzmann transport (12 atoms, 7 bands, 447 irreducible k-points): 10 s on 4 vCPUs (AMD EPYC).", "Together these used 17 vCPU-minutes."]}}